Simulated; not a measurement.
{"formula": "Fe3CoP4", "space_group": "Pm", "property": "electric field gradients and quadrupole couplings", "method": {"name": "r²SCAN", "program": "dft", "known_error": "In our tests on 74 crystals, none a known magnet or with a U, 83 quadrupole couplings lay typically 10% from the measured ones, but small ones can be far off, and in four salts with nearly degenerate d orbitals Fe's Mössbauer splittings were mostly 1.6 to 3 times too large."}, "notes": ["The gradients are for atoms at rest. Vzz is the tensor's principal value of largest size. A coupling is the size of eQVzz/h, for the isotope's tabulated quadrupole moment Q (Stone, IAEA, INDC(NDS)-0833, 2021). A site's number counts its element's sites in the structure's order.", "The gradients are those of the magnetic state, whose order, uneven filling of the orbitals or slight distortion can give a site a gradient or an asymmetry that the structure's symmetry forbids. Where it makes a site's atoms differ, the largest is given. An NQR line leaves out the hyperfine field of that order, which would split it.", "The remaining notes are on the crystal's structure and ground state.", "r²SCAN puts the magnetic metals Cr, Fe and Co too low in energy beside many of their compounds, so one that has been made can seem unstable, most of all where that element is among its competing phases.", "r²SCAN can give a metal moments that are too large, or that the real one lacks, and can choose the wrong order."], "caution": "Some of these results are doubtful; see the notes after them.", "structure": {"cell": {"a": 5.094, "b": 3.122, "c": 5.672, "beta": 90.28}, "sites": [["Fe", "1a", 0, 0, 0], ["Fe", "1a", 0.501, 0, 0.1019], ["Fe", "1b", 0.5001, 0.5, 0.5033], ["Co", "1b", -0.0012, 0.5, 0.5971], ["P", "1a", 0.3087, 0, 0.7299], ["P", "1a", 0.8117, 0, 0.3731], ["P", "1b", 0.1942, 0.5, 0.2282], ["P", "1b", 0.692, 0.5, 0.8715]], "relaxed_in": "r²SCAN", "starting_structure": "a calculated one from the Open Quantum Materials Database"}, "values": {"sites": {"Fe1": {"Vzz_1e21_V_per_m2": 3.67, "asymmetry": 0.87}, "Fe2": {"Vzz_1e21_V_per_m2": 3.97, "asymmetry": 0.84}, "Fe3": {"Vzz_1e21_V_per_m2": -3.99, "asymmetry": 0.76}, "Co": {"Vzz_1e21_V_per_m2": 0.89, "asymmetry": 0.68, "Vzz_axis": "at 72° to its shortest bond (to P)", "isotope": "59Co", "quadrupole_coupling_size_MHz": 9.04, "highest_NQR_line_MHz": 1.84}, "P1": {"Vzz_1e21_V_per_m2": -5.56, "asymmetry": 0.46}, "P2": {"Vzz_1e21_V_per_m2": -4.55, "asymmetry": 0.53}, "P3": {"Vzz_1e21_V_per_m2": -5.17, "asymmetry": 0.72}, "P4": {"Vzz_1e21_V_per_m2": -3.99, "asymmetry": 0.64}}}, "ground_state": {"method": "r²SCAN", "program": "dft", "energy_above_hull_meV_per_atom": 2, "magnetic_order": "ferrimagnetic", "kind_of_order_is_decided_in_this_method": false}, "notes_on_the_results": {"notes": ["By Löwdin's projections, Co's d orbitals hold 8.01 electrons, and dxy + dx²−y² − (dxz + dyz)/2 − dz² is +0.08, with z along the axis of Vzz. These counts move charge from anions to cations, so they compare only between sites with like neighbours, and to about 0.03 electron. A positive imbalance makes Vzz more positive, but uneven p orbitals, which aren't counted, often outweigh it.", "At Fe1, Fe2, Fe3, P1, P2, P3 and P4, a coarser mesh of k-points may change the gradient by up to a quarter, or by 0.04 × 10²¹ V/m² where it is small.", "Where the asymmetry is near 1, Vzz's sign and axis say little.", "The remaining notes are on the crystal's structure and ground state.", "The magnetic order is undecided, since the lowest states are too close to rank with confidence."]}, "run_times": {"this_property": ["r²SCAN single point with electric field gradients, 2 runs (8 atoms, spin-polarised): 2.0 min (2,016 k-points) and 5.1 min (4,160 k-points) on 16 vCPUs (AMD EPYC).", "r²SCAN single point (8 atoms, 924 k-points, spin-polarised): 85 s on 16 vCPUs (AMD EPYC).", "Together these used 2.3 vCPU-hours."]}}